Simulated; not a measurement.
{"formula": "InAsS3", "space_group": "Pnma", "property": "point defect", "of": {"defect": "Fe on As's site"}, "method": {"name": "HSE06 supercell at one k-point, with the atoms held where r²SCAN+rVV10 left them after a search in PBEsol, and corrected for its size", "program": "VASP 6.6.1, with our DFT code for the band gap and the permittivities, and pydefect 0.10.1 for the correction", "known_error": "Twelve levels of V to Ni in five semiconductors, none an oxide or halide, lay 0.2 eV too near the valence band on average and up to 0.75."}, "notes": ["Charges from +3 to −3 were calculated, in a supercell of 60 atoms whose images lie 9.5 Å apart. There, at one mean-value k-point, away from Γ, VASP relaxed 40 defect structures with PBEsol, and then, with r²SCAN+rVV10, the best at each charge that the defect held. A relaxation stops, often at its first step in the second functional, once it is predicted to gain under 4 meV more in the first or 8 meV in the second, and that gain is counted. One that runs out of steps may have up to 50 meV left. The size correction (after Kumagai and Oba) uses a static permittivity of 12 to 30 by axis.", "VASP then ran HSE06 on five of the defect's structures and on the perfect cell, with the atoms held. Those are the states that were stable in r²SCAN or might become so, with any other spin that lay lowest in PBEsol but that neither of the two could hold, and the hybrid hasn't tested any other charge. The valence-band top is the perfect cell's highest level, moved by r²SCAN's step from its k-point to the true top, and the gap of 1.7 eV is HSE06's by our DFT code.", "Where Fe has a partly filled d or f shell, its levels are less sure, since its structures and spins come from semilocal functionals, and a hybrid too can misplace such a shell.", "Only the nearest neighbours are listed, so longer bonds may be left out.", "The remaining notes are on the crystal's structure and ground state.", "The gap in r²SCAN+rVV10 is typically 20 to 30% too narrow, by our tests."], "caution": "Some of these results are doubtful; see the notes after them.", "values": {"host_band_gap_eV": 1.66, "stable_charges": null, "transition_levels": [{"charges": "+3/+1", "above_valence_band_eV": null, "below_conduction_band_eV": null}, {"charges": "+1/0", "above_valence_band_eV": null, "below_conduction_band_eV": null}, {"charges": "0/-1", "above_valence_band_eV": 0.86, "below_conduction_band_eV": 0.8}]}, "structure": {"cell": {"a": 9.501, "b": 3.68, "c": 13.216}, "sites": [["In", "4c", 0.1467, 0.25, 0.0414], ["As", "4c", 0.0479, 0.25, 0.634], ["S", "4c", 0.0011, 0.25, 0.8794], ["S", "4c", 0.1583, 0.25, 0.4807], ["S", "4c", 0.3162, 0.25, 0.2001]], "relaxed_in": "r²SCAN+rVV10", "starting_structure": "a guess, made by putting other elements into another crystal's structure, and relaxing or resizing it with learned potentials"}, "ground_state": {"method": "r²SCAN+rVV10", "program": "our DFT code", "energy_above_hull_meV_per_atom": 43, "magnetic_order": "none"}, "notes_on_the_results": {"notes": ["The level (0/−1) lies 0.86 eV above the valence-band top and 0.80 eV below the conduction-band bottom.", "At a charge of −1, with four unpaired electrons and 95% of the atoms' spin on one Fe, it has 5 S at 2.30 to 2.72 Å, where As had 3 S at 2.28 to 2.41 Å, and lies 0.4 Å off the site. At a charge of 0, with five unpaired electrons and 86% of the atoms' spin on one Fe, it has 5 S at 2.22 to 2.61 Å, where As had 3 S at 2.28 to 2.41 Å, and lies 0.6 Å off the site. At a charge of +1, with four unpaired electrons and 90% of the atoms' spin on one Fe, it has 5 S at 2.25 to 2.36 Å, where As had 3 S at 2.28 to 2.41 Å, and lies 0.7 Å off the site, and one As atom has moved 0.8 Å away from the defect's site. At a charge of +3, with two unpaired electrons and 81% of the atoms' spin on one Fe, it has 5 S at 2.10 to 2.34 Å, where As had 3 S at 2.28 to 2.41 Å, and lies 1.3 Å off the site, and 2 S atoms have moved 1.0 to 1.3 Å off their sites.", "At a charge of +3, HSE06 leaves a force of 1.2 eV/Å, net of any in the perfect cell, on an atom, so that state might gain up to some tenths of an eV by relaxing.", "At least one of VASP's SCFs in the hybrid diverged. Our script discards such an SCF and tries again, with gentler mixing or else by direct minimisation (ALGO = All), which the inputs here may not show. A retry can fail too, or end in an electronic state that isn't the lowest.", "At one or more charges, the potentials at the distant atoms, on which the correction for the supercell's size is aligned, disagree among themselves. So that correction is unusually uncertain there, and the values that it's likeliest to spoil aren't given.", "With two or more holes, this defect may have a lower structure than the search found, since the atoms around it can then bond or move in more ways than were tried. So the values that this is likeliest to change aren't given, and the others are for the structures that were found.", "The remaining notes are on the crystal's structure and ground state.", "An estimate puts this formula's other structure higher. It rests on a stored DFT result in our DFT code's r²SCAN, shifted by a fit to the scale of our DFT code's r²SCAN+rVV10. Only the shift depends on a structure that a learned potential relaxed."]}, "run_times": {"this_property": ["Our DFT code, r²SCAN single point, 2 runs (20 atoms): 17 s (20 k-points) and 25 s (84 k-points) on 4 vCPUs (AMD EPYC).", "Our DFT code, r²SCAN single point with band energies (20 atoms, 20 k-points, bands at 68 k-points): 10 s on 16 vCPUs (AMD EPYC).", "Our DFT code, r²SCAN single point with band energies, 3 runs (20 atoms, 20 k-points): from 14 s (bands at 7 k-points) to 28 s (bands at 18 k-points) on 4 vCPUs (AMD EPYC), summing to 58 s.", "Our DFT code, HSE06 single point with band energies (20 atoms, 32 k-points, bands at 3 k-points): 3.2 min on 32 vCPUs (Intel Xeon).", "Our DFT code, r²SCAN single point with band energies (20 atoms, 48 k-points, bands at 4 k-points): 23 s on 4 vCPUs (Intel Xeon).", "Our DFT code, r²SCAN DFPT Γ-point phonons, permittivity and Born charges with their ground state (20 atoms, 60 k-points, further k-points of its own for the field's response): 4.6 min on 16 vCPUs (Intel Xeon).", "pydefect, finite-size charge corrections, 46 runs: 2 to 4 s each on 4 vCPUs, summing to 1.9 min.", "Its runs, timed or not, include those on the perfect crystal, and the semilocal search for the defect's structures."]}}